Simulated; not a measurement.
{"material": "amorphous Zr₆₇Pt₃₃", "family": "amorphous metals", "design": {"base": "Zr", "second": "Pt", "second_percent": 33, "third": null, "third_percent": 0, "fourth": null, "fourth_percent": 0}, "nominal_atomic_percent": {"Pt": 33.0, "Zr": 67.0}, "method": "One cell of this glass, which learned potentials quenched from the melt and DFT then relaxed. One cell's values scatter about the glass's. So fast a quench leaves more disorder than a real glass has, and the composition may really crystallise or unmix. VASP then calculated the cells in r²SCAN at one k-point, without spin. A cell counts as relaxed if no force is over 0.15 eV/Å. For the moduli, our DFT code relaxed the atoms of this cell further, to a tolerance of 0.01 eV/Å, in r²SCAN at one k-point, at VASP's volume and with spin treated as in VASP. No atom moved by more than 0.09 Å. Our DFT code then relaxed the atoms again under each of six strains, at ±1%. A cell gives no moduli if an atom then moves by over 0.15 Å. One k-point is coarse for a metal, so a finer mesh could move the moduli either way. The moduli are Voigt's averages, an upper bound. Neighbours are counted within the mean of their solid-angle shells, and their means are over the atoms. The mean bond length averages each kind of bond's median. The formation energy is from the elements' crystals and molecules, whose runs had their own cutoff and k-meshes, with no correction.", "check_against_measurements": {"summary": "Against measurements on amorphous metals, this method's mean error, and its root-mean-square error in a change, were: density 3% high and 9% (31 cases); Young's modulus 9% low and 17% (58 cases, and 2 with no value). Over amorphous materials of all sorts, they were 1% high and 2% for 50 bond lengths, and 1% high and 13% for 53 coordination numbers. No formation energy or thermal conductivity was compared. Magnetisations were compared almost only for alloys rich in Fe, Co and Ni. The spins start parallel, so a dilute alloy can keep a moment here and really be no ferromagnet, as Co₄₅Y₅₅ did, with 0.12 T. Moduli for which DFT relaxed the atoms under strain, as here, weren't compared with measurements. In those that were, a learned potential proposed how the atoms shift, which relaxes them less fully, and so gives stiffer values. So this record's method is probably further below measured moduli, on average, than that comparison shows.", "properties": {"density": {"bar": "missed, with an error in a change of 9%, against a bar of 5.5% and 80% for predicting no change", "least_change_taken_as_resolved": "10%"}, "Young's modulus": {"bar": "unchecked", "least_change_taken_as_resolved": "22%"}}}, "atoms_in_the_cell": {"Pt": 33, "Zr": 67}, "density_g_per_cm3": 10.124, "youngs_modulus_gpa": 71.584, "mean_coordination": 12.2, "mean_bond_length_angstrom": 3.093, "formation_energy_ev_per_atom": -0.688, "bulk_modulus_gpa": 127.258, "shear_modulus_gpa": 25.452, "failures": [], "structure_from_the_learned_potential": {"cubic_cell_side_angstrom": 12.74, "positions_angstrom": {"Pt": [[4.49, 8.347, 8.629], [11.09, 7.743, 5.144], [10.276, 11.536, 3.445], [9.576, 9.495, 7.127], [6.559, 12.62, 7.054], [10.653, 3.16, 10.664], [1.593, 10.605, 4.349], [12.49, 5.325, 5.662], [5.828, 0.832, 10.492], [3.576, 0.888, 7.051], [4.124, 5.882, 4.317], [8.863, 10.187, 11.533], [4.51, 11.6, 11.94], [6.465, 10.076, 3.836], [8.294, 8.377, 9.453], [0.126, 4.029, 1.249], [2.022, 2.389, 11.966], [0.236, 9.633, 11.344], [4.405, 1.269, 3.562], [3.23, 9.405, 0.223], [7.245, 2.339, 0.818], [6.859, 6.917, 7.522], [8.974, 6.02, 4.39], [8.599, 1.708, 7.002], [0.741, 6.721, 1.747], [0.59, 10.001, 8.5], [12.176, 6.974, 10.073], [11.076, 11.682, 7.951], [2.73, 5.001, 10.651], [0.423, 2.208, 9.541], [9.945, 0.269, 11.117], [9.244, 6.478, 1.528], [9.131, 1.381, 4.064]], "Zr": [[8.325, 3.752, 2.917], [12.604, 12.268, 10.269], [6.734, 7.015, 2.737], [11.018, 8.96, 2.791], [6.087, 9.614, 10.498], [4.653, 6.94, 11.605], [5.805, 2.281, 8.223], [2.982, 0.734, 10.188], [11.415, 0.597, 5.53], [11.87, 4.689, 8.425], [3.833, 9.244, 3.603], [1.644, 7.371, 12.085], [10.149, 3.705, 5.714], [6.677, 1.942, 5.071], [1.116, 12.591, 7.576], [8.539, 10.16, 1.799], [9.483, 0.836, 1.43], [6.671, 12.67, 2.625], [4.799, 11.719, 5.264], [11.171, 11.0, 0.129], [6.963, 5.931, 10.097], [0.131, 4.565, 11.379], [4.631, 1.429, 0.348], [12.117, 1.569, 12.656], [11.376, 5.683, 3.12], [5.718, 9.67, 1.029], [8.43, 11.879, 9.062], [1.841, 0.541, 4.735], [1.722, 4.598, 3.613], [4.776, 5.348, 8.224], [7.284, 12.17, 12.302], [9.499, 6.663, 7.368], [5.103, 3.85, 2.73], [5.023, 3.609, 10.905], [8.452, 8.644, 4.818], [5.144, 7.851, 5.745], [1.659, 12.149, 12.645], [3.379, 11.811, 2.142], [8.094, 2.372, 10.985], [2.023, 1.901, 1.998], [12.686, 12.273, 2.529], [11.89, 10.336, 5.647], [10.123, 4.067, 0.514], [6.82, 9.729, 7.392], [4.734, 11.649, 8.651], [11.243, 7.648, 0.066], [6.77, 5.049, 5.532], [2.632, 9.539, 6.796], [8.543, 11.77, 5.503], [9.78, 5.837, 10.632], [2.157, 7.136, 9.194], [10.755, 9.363, 9.719], [8.502, 4.0, 8.323], [10.789, 1.575, 8.424], [2.605, 3.317, 8.55], [0.557, 2.829, 6.309], [6.792, 4.991, 0.296], [2.923, 4.589, 0.566], [3.626, 7.038, 1.883], [0.996, 9.47, 1.636], [12.607, 7.68, 7.328], [2.326, 5.907, 6.478], [2.75, 10.068, 10.284], [11.755, 2.478, 3.184], [7.845, 7.809, 12.381], [3.894, 3.235, 5.667], [1.105, 7.78, 4.318]]}}, "structure_relaxed_by_dft": {"cubic_cell_side_angstrom": 12.721, "positions_angstrom": {"Pt": [[4.486, 8.41, 8.565], [11.027, 7.736, 5.128], [10.036, 11.437, 3.419], [9.72, 9.424, 7.197], [6.52, 12.497, 6.723], [10.655, 3.122, 10.622], [1.561, 10.58, 4.243], [12.376, 5.277, 5.631], [5.935, 0.79, 10.43], [3.606, 0.948, 6.963], [4.143, 5.977, 4.279], [8.744, 10.21, 11.612], [4.497, 11.607, 11.847], [6.31, 9.837, 3.736], [8.366, 8.293, 9.565], [0.161, 3.889, 1.348], [1.901, 2.322, 12.014], [0.319, 9.663, 11.37], [4.551, 1.163, 3.366], [3.183, 9.354, 0.029], [7.291, 2.299, 0.909], [6.862, 6.869, 7.636], [8.739, 6.185, 4.47], [8.51, 1.662, 7.04], [0.604, 6.6, 1.602], [0.55, 9.905, 8.56], [12.168, 7.157, 9.969], [11.173, 11.721, 7.981], [2.532, 4.878, 10.567], [0.516, 2.336, 9.503], [10.011, 0.158, 11.071], [9.144, 6.706, 1.675], [9.162, 1.334, 4.049]], "Zr": [[8.384, 3.881, 2.955], [0.009, 12.408, 10.339], [6.618, 7.069, 2.8], [11.01, 8.925, 2.742], [6.084, 9.634, 10.462], [4.629, 6.849, 11.504], [5.883, 2.235, 8.159], [3.143, 0.797, 10.265], [11.581, 0.605, 5.484], [11.933, 4.707, 8.417], [3.727, 8.999, 3.657], [1.604, 7.239, 11.976], [10.061, 3.664, 5.734], [6.7, 1.935, 4.964], [1.264, 12.513, 7.67], [8.524, 9.993, 1.665], [9.499, 0.756, 1.414], [6.828, 12.432, 2.791], [4.635, 11.565, 5.161], [11.238, 10.997, 0.114], [6.987, 5.695, 10.187], [12.602, 4.735, 11.557], [4.687, 1.411, 0.565], [11.981, 1.648, 12.668], [11.22, 5.642, 3.167], [5.636, 9.647, 0.976], [8.204, 12.144, 9.174], [1.912, 0.504, 4.726], [1.674, 4.656, 3.615], [4.745, 5.384, 8.27], [7.204, 12.217, 12.434], [9.485, 6.611, 7.276], [5.026, 3.861, 2.76], [4.937, 3.535, 10.873], [8.583, 8.902, 4.729], [5.239, 7.895, 5.77], [1.727, 12.164, 12.658], [3.346, 11.665, 2.159], [8.084, 2.482, 11.089], [1.986, 1.955, 2.065], [12.522, 12.123, 2.634], [11.989, 10.283, 5.695], [9.922, 4.385, 0.46], [7.033, 9.715, 7.403], [4.808, 11.676, 8.513], [11.185, 7.652, 0.001], [6.719, 4.966, 5.651], [2.582, 9.412, 6.749], [9.007, 11.868, 5.913], [9.813, 5.945, 10.467], [2.169, 7.106, 9.111], [10.721, 9.593, 9.801], [8.624, 3.967, 8.37], [10.852, 1.593, 8.378], [2.709, 3.238, 8.401], [0.608, 2.842, 6.166], [6.636, 4.958, 0.383], [2.907, 4.524, 0.534], [3.545, 7.083, 1.724], [1.009, 9.382, 1.566], [12.613, 7.641, 7.278], [2.389, 5.973, 6.386], [2.735, 10.182, 10.152], [11.59, 2.526, 3.179], [7.759, 7.745, 12.363], [3.886, 3.237, 5.53], [1.011, 7.671, 4.245]]}}, "run_times": ["tight r²SCAN relaxation in our DFT code, 6 runs (100 atoms): 62 to 221 s each on 16 vCPUs (AMD EPYC, Intel Xeon).", "r²SCAN relaxations in our DFT code at a strain of each sign, 24 runs (100 atoms): 110 to 409 s each on 16 vCPUs (AMD EPYC, Intel Xeon)."]}